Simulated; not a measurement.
{"formula": "Cs3Gd(PO4)2", "space_group": "P2_1", "property": "magnetic ground state among collinear orders", "method": {"name": "r²SCAN", "program": "dft", "known_error": "On compounds whose moments are Gd's in our tests, it told rightly whether a magnet has a net moment or is an antiferromagnet in 74 of 88, and gave a net moment to 14 of the 68 antiferromagnets. Its competing phases and elements may have used any of our builds. Put on one zero, their energies agreed within 0.13 meV per atom in nine of ten, but about one magnetic run in fifty ended in another state."}, "notes": ["The moments are spins alone, and a site's is that within a sphere whose radius is about 0.4 of its atom's shortest bond.", "A label such as Gd1 counts that element's sites, in the structure's order.", "The gap in r²SCAN is typically 20 to 30% too narrow, by our tests."], "caution": "Some of these results are doubtful; see the notes after them.", "values": {"magnetic_order": "ferromagnetic", "kind_of_order_is_decided_in_this_method": false, "net_moment_μB_per_formula_unit": 7.0, "magnetisation_T": 0.3, "site_moments_μB": {"Gd1": 6.84, "Gd2": 6.84}, "list_of_orders": [{"order": "spins opposed in all of the Gd1–Gd2 pairs at 5.37 Å, all at 5.81 Å and none at 7.72 Å", "energy_meV_per_magnetic_atom": -0.1}, {"order": "spins opposed in all of the Gd1–Gd2 pairs at 5.37 Å, all at 5.81 Å and all at 7.72 Å", "energy_meV_per_magnetic_atom": -0.1}, {"order": "spins opposed in all of the Gd1–Gd2 pairs at 5.37 Å, none at 5.81 Å and all at 7.72 Å", "energy_meV_per_magnetic_atom": 0.0}, {"order": "spins opposed in all of the Gd1–Gd2 pairs at 5.37 Å, none at 5.81 Å and none at 7.72 Å", "energy_meV_per_magnetic_atom": 0.0}, {"order": "parallel spins", "energy_meV_per_magnetic_atom": 0}]}, "structure": {"cell": {"a": 10.355, "b": 10.429, "c": 10.615, "beta": 107.8}, "sites": [["Cs", "2a", 0.0102, 0, 0.2942], ["Cs", "2a", 0.0324, 0.3519, 0.1677], ["Cs", "2a", 0.2719, 0.0662, 0.0657], ["Cs", "2a", 0.2849, 0.4807, 0.5211], ["Cs", "2a", 0.3314, 0.599, 0.9571], ["Cs", "2a", 0.4751, 0.9006, 0.7199], ["Gd", "2a", 0.1592, 0.1481, 0.6643], ["Gd", "2a", 0.3421, 0.7921, 0.3339], ["P", "2a", 0.0962, 0.6711, 0.1447], ["P", "2a", 0.1345, 0.7989, 0.5773], ["P", "2a", 0.3617, 0.1392, 0.4243], ["P", "2a", 0.4007, 0.2783, 0.8501], ["O", "2a", 0.0114, 0.2545, 0.499], ["O", "2a", 0.023, 0.154, 0.797], ["O", "2a", 0.0551, 0.6167, 0.0048], ["O", "2a", 0.1213, 0.9361, 0.6301], ["O", "2a", 0.1393, 0.8148, 0.1497], ["O", "2a", 0.1994, 0.7087, 0.6919], ["O", "2a", 0.2182, 0.8048, 0.4793], ["O", "2a", 0.2254, 0.6032, 0.2368], ["O", "2a", 0.2695, 0.3436, 0.76], ["O", "2a", 0.2782, 0.1281, 0.5208], ["O", "2a", 0.2926, 0.2261, 0.3079], ["O", "2a", 0.3672, 0.1317, 0.8341], ["O", "2a", 0.3826, 0.003, 0.3738], ["O", "2a", 0.435, 0.3186, 0.9941], ["O", "2a", 0.4785, 0.8068, 0.2033], ["O", "2a", 0.4957, 0.6923, 0.4991]], "relaxed_in": "r²SCAN", "starting_structure": "a measured one from the Crystallography Open Database"}, "ground_state": {"method": "r²SCAN", "program": "dft", "energy_above_hull_meV_per_atom": 0}, "notes_on_the_results": {"notes": ["By their coarse meshes of k-points, the list's energies can be several meV off.", "The lowest orders that were compared lie within 1 meV per magnetic atom of each other, so in this method the crystal would order only below about 10 K, if at all, unless other pairs of spins couple more strongly.", "The magnetic order is undecided, since the lowest states are too close to rank with confidence. One of them has opposed spins and no net moment, and the values are for another.", "No state is clearly lower than this one, of those found from 18 collinear starts. The list's distances and energies, per Gd, are from rougher runs with fewer k-points, on the structure relaxed from parallel spins. With the two compared states relaxed and with the full k-points, the lowest of them lies 0.1 meV per Gd below this state, which is too little to count. The list leaves out further states, from 0.0 up."]}}